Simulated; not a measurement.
{"formula": "La2Pt4CuZn3", "space_group": "P-4m2", "property": "electric field gradients and quadrupole couplings", "method": {"name": "r²SCAN", "program": "dft", "known_error": "These runs use's own PAW data, which differ from the ground state's."}, "notes": ["The gradients are for atoms at rest. Vzz is the tensor's principal value of largest size. A coupling is the size of eQVzz/h, for the isotope's tabulated quadrupole moment Q (Stone, IAEA, INDC(NDS)-0833, 2021). A site's number counts its element's sites in the structure's order.", "Spin–orbit coupling is left out, which can move the gradients at and beside Pt. In our tests it moved some heavy elements' by next to nothing, and Bi's in Bi₂Se₃ by over half."], "caution": "Some of these results are doubtful; see the notes after them.", "structure": {"cell": {"a": 4.184, "c": 10.798}, "sites": [["La", "2g", 0, 0.5, 0.251], ["Pt", "1a", 0, 0, 0], ["Pt", "1b", 0.5, 0.5, 0], ["Pt", "2g", 0, 0.5, 0.638], ["Cu", "1c", 0.5, 0.5, 0.5], ["Zn", "1d", 0, 0, 0.5], ["Zn", "2g", 0, 0.5, 0.8694]], "relaxed_in": "r²SCAN", "starting_structure": "a calculated one from the Alexandria database"}, "values": {"sites": {"La": {"Vzz_1e21_V_per_m2": 2.1, "asymmetry": 0.12, "isotope": "139La", "quadrupole_coupling_size_MHz": 10.5, "highest_NQR_line_MHz": 2.24}, "Pt1": {"Vzz_1e21_V_per_m2": 17.3, "asymmetry": 0.0, "Vzz_axis": "along c"}, "Pt2": {"Vzz_1e21_V_per_m2": 18.0, "asymmetry": 0.0, "Vzz_axis": "along c"}, "Pt3": {"Vzz_1e21_V_per_m2": -19.7, "asymmetry": 0.09, "Vzz_axis": "along c (towards a neighbouring Zn)"}, "Cu": {"Vzz_1e21_V_per_m2": -0.15, "asymmetry": 0.0, "isotope": "63Cu", "quadrupole_coupling_size_MHz": 0.784, "highest_NQR_line_MHz": 0.392}, "Zn1": {"Vzz_1e21_V_per_m2": -0.16, "asymmetry": 0.0, "isotope": "67Zn", "quadrupole_coupling_size_MHz": 0.486, "highest_NQR_line_MHz": 0.146}, "Zn2": {"Vzz_1e21_V_per_m2": -5.37, "asymmetry": 0.0, "isotope": "67Zn", "quadrupole_coupling_size_MHz": 15.8, "highest_NQR_line_MHz": 4.75}}}, "ground_state": {"method": "r²SCAN", "program": "dft", "energy_above_hull_meV_per_atom": 40, "magnetic_order": "none"}, "notes_on_the_results": {"notes": ["By Löwdin's projections in the DFT code, Pt1's d orbitals hold 9.20 electrons, and dxy + dx²−y² − (dxz + dyz)/2 − dz² is −0.03, with z along the axis of Vzz; Pt2's d orbitals hold 9.20 electrons, and dxy + dx²−y² − (dxz + dyz)/2 − dz² is −0.03, with z along the axis of Vzz; Pt3's d orbitals hold 9.22 electrons, and dxy + dx²−y² − (dxz + dyz)/2 − dz² is −0.01, with z along the axis of Vzz. These counts move charge from anions to cations, so they compare only between sites with like neighbours, and to about 0.03 electron. A positive imbalance makes Vzz more positive, but uneven p orbitals, which aren't counted, often outweigh it.", "The gradient at Pt1, Pt2 and Pt3 is what is left of large parts that cancel.", "At La, Cu, Zn1 and Zn2, a coarser mesh of k-points may change the gradient by up to a quarter, or by 0.04 × 10²¹ V/m² where it is small.", "We haven't compared a gradient at Pt1, Pt2 and Pt3 with measurement, so the known error doesn't cover it."]}, "run_times": {"this_property": ["r²SCAN single point with electric field gradients (10 atoms, 2,000 k-points): 7.8 min on 4 vCPUs (Intel Xeon).", "r²SCAN single point with electric field gradients on a coarser k-mesh as a check (10 atoms, 968 k-points): 93 s on 4 vCPUs (Intel Xeon).", "r²SCAN single point (10 atoms, 432 k-points): 48 s on 4 vCPUs (AMD EPYC).", "Together these used 41 vCPU-minutes."]}}